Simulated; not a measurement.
{"formula": "LiCdCoF6", "space_group": "C2/c", "property": "dielectric response", "method": {"name": "r²SCAN+U (U = 2.3 eV on Co) finite displacements for the vibrations and the Born charges, by forces and Berry phases, and HSE06 perturbation theory for the electronic permittivity, at 0 K, in its magnetic order", "program": "dft", "known_error": "In our tests of this method on magnetic insulators in which HSE06 gave a value, most of them with a U, the electronic permittivity was typically 5% from the measured one (12 crystals, whose mean errors reached 10%), and the static one typically 7% (15, many measured at room temperature, whose mean errors reached 21%)."}, "notes": ["Perturbation theory here doesn't take r²SCAN with spin, so the electronic permittivity is HSE06's, on the same structure.", "The indices and the reflectance, at normal incidence, hold well below the gap and above the vibrations, and the polarisability is by Clausius and Mossotti's relation. A single permittivity is a mean over directions, and the single index and the reflectance follow from the mean electronic permittivity. The principal indices are listed lowest first, and the birefringence is their spread.", "Tensors have x along a and y in the plane of a and b, and a Born tensor is that of the atom at its site's listed position, with a row for each direction of the field. An element's sites are numbered in the structure's order.", "The listed frequencies are harmonic, at Γ and transverse, with each degenerate set given once, and a negative one is imaginary. Stability away from Γ wasn't calculated.", "The remaining notes are on the crystal's structure and ground state.", "In our tests on five chlorides and bromides, the gap in r²SCAN with a U was up to 1.5 eV too narrow. We have tested no fluoride, whose gap may be several eV too narrow.", "r²SCAN+U can choose the wrong magnetic order, or give one to a crystal that really has none.", "With a U, an order of the d orbitals can distort a crystal far more than it really does."], "values": {"static_permittivity": null, "electronic_permittivity": 2.48, "ionic_permittivity": null, "refractive_index": 1.57, "principal_refractive_indices": [1.562, 1.579, 1.579], "birefringence": 0.017, "reflectance_below_the_gap": 0.05, "electronic_polarisability_Å3_per_formula_unit": 8.41, "static_permittivity_tensor": null, "electronic_permittivity_tensor": [[2.48, 0, 0.02], [0, 2.49, 0], [0.02, 0, 2.45]], "born_charges_e": [{"site": "Li", "mean": 1.06, "tensor": [[1.14, 0, -0.02], [0, 1.2, 0], [0.02, 0, 0.83]]}, {"site": "Cd", "mean": 2.57, "tensor": [[2.51, -0.22, 0.02], [0.27, 2.46, 0.03], [0, 0, 2.74]]}, {"site": "Co", "mean": 3.24, "tensor": [[3.24, 0, 0.08], [0, 3.42, 0], [0.1, 0, 3.06]]}, {"site": "F1", "mean": -1.18, "tensor": [[-1.19, -0.4, -0.53], [-0.27, -1.25, -0.31], [-0.44, -0.34, -1.09]]}, {"site": "F2", "mean": -1.12, "tensor": [[-0.85, 0.06, 0.01], [0.18, -1.41, 0.55], [-0.08, 0.57, -1.1]]}, {"site": "F3", "mean": -1.13, "tensor": [[-1.4, -0.12, 0.48], [-0.11, -0.88, 0.24], [0.46, 0.22, -1.12]]}], "infrared_active_frequencies_cm-1": [-33, 99, 101, 105, 131, 133, 139, 144, 152, 207, 217, 218, 233, 268, 275, 287, 317, 332, 338, 348, 391, 399, 415, 468, 481, 495, 541], "permittivity_that_each_adds": null, "other_optical_frequencies_cm-1": [-77, 94, 112, 117, 152, 156, 198, 208, 214, 249, 258, 267, 275, 324, 326, 329, 337, 379, 397, 400, 463, 466, 543, 594], "highest_polar_longitudinal_frequency_cm-1": 607}, "structure": {"cell": {"a": 5.112, "b": 8.707, "c": 9.604, "beta": 90.04}, "sites": [["Li", "4e", 0, 0.3305, 0.25], ["Cd", "4a", 0, 0, 0], ["Co", "4e", 0, 0.6662, 0.25], ["F", "8f", 0.1451, 0.4938, 0.8618], ["F", "8f", 0.1698, 0.1846, 0.8625], ["F", "8f", 0.1853, 0.1737, 0.3622]], "relaxed_in": "r²SCAN+U (U = 2.3 eV on Co)", "starting_structure": "a calculated one from the Materials Project"}, "ground_state": {"method": "r²SCAN+U", "program": "dft", "energy_above_hull_meV_per_atom": 9, "magnetic_order": "antiferromagnetic"}, "notes_on_the_results": {"notes": ["The static permittivity is too unsure to count as a result. A vibration at Γ is imaginary, at 77i cm⁻¹, so in r²SCAN+U the crystal would distort, unless zero-point motion or heat holds it. The ions' response holds only at a minimum. Moving the atoms along the vibration at 77i cm⁻¹ would lower the space group to P-1. From the electrons and the real vibrations alone, the static permittivity would be 8.11 along b, and from 6.34 to 7.98 in the plane of a and c, with a mean of 7.48. That leaves out a polar vibration that came out imaginary or at zero, so a real crystal's value may be far higher for a field along that vibration's dipole.", "The lowest optical vibration's kinetic energy is 86% F, and the highest one's 62% F and 28% Co.", "By site, the lowest vibration's kinetic energy is 51% F1 and 28% F2.", "The structure's symmetry forbids piezoelectricity.", "For comparison, the crystal was relaxed again and calculated wholly in PBEsol, with a U of 3.32 eV on Co. Its volume there is 0.5% larger. Its gap on the k-mesh is then 1.71 eV. That gives a mean electronic permittivity of 2.97 and no firm static one, with the lowest vibration at 117i cm⁻¹. That relaxation, and any run in PBEsol with phonons or Berry phases, count in this record's times, but not in its values.", "The remaining notes are on the crystal's structure and ground state.", "The crystal's relaxation began in space group P-31c with 18 atoms in the primitive cell, and didn't keep that symmetry."]}, "run_times": {"this_property": ["r²SCAN+U finite-difference Γ-point phonons with their ground state (18 atoms, 75 k-points, spin-polarised): 65 min on 16 vCPUs (AMD EPYC).", "r²SCAN+U single point with Berry-phase polarisation, 28 runs (18 atoms, 108 k-points, spin-polarised): 12 to 48 s each on 16 vCPUs, summing to 15 min.", "HSE06 single point (18 atoms, 24 k-points, spin-polarised): 3.5 min on 16 vCPUs (AMD EPYC).", "HSE06 DFPT permittivity and Born charges with their ground state (18 atoms, 24 k-points, further k-points of its own for the field's response, spin-polarised): 4.7 min on 32 vCPUs (AMD EPYC).", "PBEsol+U single point, 4 runs (18 atoms, spin-polarised): from 11 s (24 k-points, light settings) to 20 s (48 k-points) on 4 vCPUs (AMD EPYC), summing to 61 s.", "PBEsol+U search for the lowest filling of the orbitals, 2 runs (18 atoms, 16 k-points, spin-polarised, light settings): 12 to 47 s each on 4 vCPUs (AMD EPYC).", "PBEsol+U relaxation, 2 runs (18 atoms, spin-polarised): 13 s (48 k-points, 9 steps) and 26 s (180 k-points, 2 steps) on 16 vCPUs (AMD EPYC).", "PBEsol+U single point with band energies, 2 runs (18 atoms, 180 k-points, spin-polarised): 19 s (bands at 11 k-points) and 29 s (bands at 80 k-points) on 16 vCPUs (AMD EPYC).", "PBEsol+U DFPT Γ-point phonons, permittivity and Born charges with their ground state (18 atoms, 75 k-points, 144-point k-mesh for the field's response in a reduced basis, spin-polarised): 45 min on 16 vCPUs (AMD EPYC).", "Together these used 37 vCPU-hours."]}}